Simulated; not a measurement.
{"property": "adsorption energy", "adsorbate": "EtNH2", "adsorbate_name": "ethylamine", "adsorbate_formula": "C2H7N", "surface": "TiN(111), with a full layer of NH in the places of the next N", "series": ["Adsorption of ammonia and the primary amines, RNH2, on TiN(111), with a full layer of NH in the places of the next N, changing the group R", "Adsorption of ethyl compounds, EtX, on TiN(111), with a full layer of NH in the places of the next N, changing the head group X"], "definition": "The energy of the slab with one adsorbate, less those of the relaxed clean slab and the free adsorbate, so that a negative one means binding. It has no zero-point, thermal or spin–orbit term.", "method": "Plane-wave PAW DFT, with a dipole correction and Gaussian smearing of 0.2 eV, extrapolated to none. r²SCAN+rVV10 relaxed the slabs at a cutoff of 570 eV with a shifted 2×2 mesh, and their energies are single points with a shifted 3×3 mesh. rev-vdW-DF2 and vdW-DF2 each relaxed the lowest structure and its references again, with no search of its own (so a looser form may be lower in it) and with the slab scaled to its own lattice, at 510 eV (570 for vdW-DF2). The free adsorbate is in a box, at Γ with 0.01 eV of smearing, relaxed from a conformer that the learned potential OrbMol chose. The DFT code's cutoffs are the middle of a smooth edge, and its single points have its search for lower electronic states. The slab's runs have no spin.", "slab": "The slab was cut from the bulk crystal, with 7 atomic layers, of which 4 are Ti. The lowest 3 are held at the bulk's places. A held layer of O covers its back. Its cell has 48 Ti, 48 N, 12 H and 12 O, and one adsorbate on one side, which is 1.08 per nm².", "search": "The learned potential PET-MAD with D3 and another learned potential proposed poses from 240 starts and 48 further moves. DFT took a few steps in 10 trials, and went on to relax 4. The search was for the whole molecule, and didn't look for its reactions, whose products may lie much lower. Starts were put in contact, so a barrier may lie between the gas and a structure here.", "known_errors": "This sort of face wasn't checked against measurements. On others r²SCAN+rVV10 mostly bound small adsorbates too strongly, with mean errors of 23% for atoms, radicals and CO on bare metals, 31% for other molecules there and 41% on bare conducting compounds. Against the RPA on its own structures, on Cu, Ru, Mo and TiN, r²SCAN+rVV10 bound molecules more strongly by 0.42 eV on average (44%, in 38 cases), and atoms and radicals by 0.45 eV (12%, in 17). rev-vdW-DF2 did so by 21% and 13%. In 70 random cases, two searches that were at least as thorough as this one differed by over 0.05 eV in five (by up to 1.2 eV, or about 50%), and in a sixth only one of them found a minimum with the molecule whole. So a lower structure is missed in a few per cent or more. In 25 cases, 1.3 to 2 times the area moved the energy by 0.02 eV on average (1%), and 0.19 at most. On ten metallic faces two more held layers moved CO's and O's energies by 0.06 eV on average (2%), and by 0.13 at most.", "notes": ["The full, ordered layer is an idealised ending."], "adsorption_energy_eV": {"r²SCAN+rVV10": -0.4, "rev-vdW-DF2": -0.34, "vdW-DF2": -0.34}, "agreement": "The 3 functionals agree on the sign. They span 0.06 eV, or 15% of r²SCAN+rVV10's value.", "in_r²SCAN+rVV10": {"geometry": {"about": "A bond here is a distance within 0.4 Å of the sum of two covalent radii, or 0.3 Å with H.", "binding": "No atom of it is within bonding distance of the surface. It accepts 1 hydrogen bond.", "hydrogen_bonds_ang": [{"surface N–H···N": 2.33}], "height_of_its_lowest_N_over_the_outermost_N_ang": 2.9, "largest_move_in_the_slab_but_for_H_ang": {"Ti": 0.03}, "shortest_distance_to_its_periodic_images_ang": 6.68}, "parts_of_the_energy_eV": {"straining_the_slab": 0.04, "straining_the_adsorbate": 0.0, "joining_the_two_in_those_shapes": -0.44}, "rVV10's_term_within_the_whole_eV": -0.24, "bader_charges_e": {"net_on_the_adsorbate's_atoms": -0.01, "at_its_closest_bonds_before_and_after": {"surface H (which had bonds to 1 N)": [0.35, 0.38], "adsorbate N (which had bonds to 1 C and 2 H)": [-1.04, -1.07]}}, "dipole_of_the_free_adsorbate_debye": 1.26, "work_function_clean_and_covered_eV": [2.49, 2.54], "other_relaxed_structures": [{"binding": "No atom of it is within bonding distance of the surface, and it has no ordinary hydrogen bond.", "energy_from_the_same_zero_eV": -0.39}], "structure": {"about": "In Å, from the slab's nearest atom, with z along the outward normal.", "cell_ang": [[10.347, 0.0, 0.0], [-5.174, 8.961, 0.0], [0.0, 0.0, 31.0]], "adsorbate": ["C -1.44 1.02 2.37", "C -2.24 -0.28 2.29", "N -1.48 -1.46 1.89", "H -1.01 1.27 1.40", "H -2.07 1.86 2.68", "H -0.62 0.93 3.09", "H -2.70 -0.48 3.25", "H -3.05 -0.16 1.57", "H -0.70 -1.61 2.53", "H -1.08 -1.33 0.97"], "nearest_atoms_of_the_slab": ["H 0.00 0.00 0.00", "H -2.80 -1.75 -0.01", "H -2.77 1.44 0.01", "H -0.19 -3.17 0.01", "H -0.13 2.93 0.01", "N -0.14 -0.09 -1.00", "N -2.75 -1.59 -1.01", "H -5.34 -0.11 0.01", "N -0.15 -3.08 -1.00", "N -2.74 1.41 -1.00", "N -0.15 2.90 -1.01", "Ti -1.88 -0.09 -2.04", "N -5.33 -0.09 -1.01", "Ti 0.71 -1.59 -2.07", "Ti -1.87 -3.08 -2.09", "H 2.45 -1.60 0.01", "H 2.44 1.41 0.01", "H -2.74 4.38 0.01", "H -2.73 -4.54 0.01", "Ti 0.71 1.41 -2.09"]}}, "as_the_other_functionals_relaxed_it": {"rev-vdW-DF2": {"lattice_longer_by_percent": 0.1, "distance_from_its_H_to_H_ang": 1.99}, "vdW-DF2": {"lattice_longer_by_percent": 2.5, "binding": "No atom of it is within bonding distance of the surface, and it has no ordinary hydrogen bond.", "distance_from_its_N_to_H_ang": 2.48}}, "orbital_levels_from_the_vacuum_eV": {"about": "An empty level within 1.2 eV of the vacuum is left out.", "r²SCAN+rVV10": {"free_adsorbate": {"highest_filled": -5.68}}}, "runs_below": "They are those on the slab with its adsorbate, and any that ran out of memory. The references' had like inputs, and are left out with their warnings. The first steps were stopped after six on purpose, which the DFT code can call a failure.", "run_times": ["relaxations with a learned potential, and not DFT (130 atoms): 19 s on one shared H100.", "search for poses with the learned potential PET-MAD-S 1.6.0 and D3 (130 atoms): 1,316 s on 16 vCPUs (AMD EPYC).", "r²SCAN+rVV10 first steps from several poses in the DFT code, 3 runs (130 atoms): 898 to 1,265 s each on 8 vCPUs (AMD EPYC, Intel Xeon).", "r²SCAN+rVV10 relaxation, 3 runs (130 atoms): 121 to 770 s each on 8 vCPUs (AMD EPYC, Intel Xeon).", "run in the DFT code that needed more memory, 2 runs: 398 to 638 s each on 8 vCPUs (AMD EPYC).", "r²SCAN+rVV10 single point (130 atoms): 428 s on 16 vCPUs (AMD EPYC).", "r²SCAN+rVV10 single point, 3 runs (130 atoms): 538 to 1,468 s each on 8 vCPUs (AMD EPYC, Intel Xeon).", "rev-vdW-DF2 relaxation (130 atoms): 432 s on 8 vCPUs (Intel Xeon).", "rev-vdW-DF2 single point (130 atoms): 167 s on 8 vCPUs (AMD EPYC).", "vdW-DF2 relaxation (130 atoms): 1,714 s on 8 vCPUs (Intel Xeon).", "vdW-DF2 single point (130 atoms): 305 s on 8 vCPUs (Intel Xeon)."]}